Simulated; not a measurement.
{"formula": "Cu2GaAlSe2S2", "space_group": "C2", "property": "infrared spectrum", "method": {"name": "r²SCAN, from the harmonic vibrations at Γ and the Born charges", "program": "dft", "known_error": "In our tests of r²SCAN on 200 measured infrared and Raman lines of 41 crystals, half of the frequencies were within 1.6% and nine in ten within 7%, soft ones worst, but no intensity was compared with a measurement."}, "notes": ["By symmetry, the optical modes are 9A + 12B, seen in both Raman and infrared spectra.", "Only a few kinds of bond are examined in naming a mode's motion, so it may also stretch others.", "The lines are at their harmonic, transverse frequencies. Stability away from Γ wasn't calculated. Intensities are areas, averaged over directions and for a mole of the formula as it's written. A relative one has the largest as 100. Brackets give the direction of the field that is absorbed. Only the main shares of the kinetic energy are given.", "The remaining notes are on the crystal's structure and ground state.", "r²SCAN puts Cu's and Ag's filled d levels too high, so such a compound's gap is typically 0.6 to 1.1 eV too narrow, and can close."], "caution": "Some of these results are doubtful; see the notes after them.", "structure": {"cell": {"a": 7.705, "b": 10.788, "c": 5.462, "beta": 135.1}, "sites": [["Cu", "2a", 0, 0, 0], ["Cu", "2b", 0, 0.2795, 0.5], ["Ga", "2a", 0, 0.5131, 0], ["Al", "2b", 0, 0.7711, 0.5], ["Se", "4c", 0.2442, 0.1417, 0.9971], ["S", "4c", 0.249, 0.8897, 0.5072]], "relaxed_in": "r²SCAN", "starting_structure": "a calculated one from the Materials Project"}, "values": {"infrared_active_lines": 21, "strongest_line_cm-1": 417, "its_intensity_km_per_mol": 438, "total_intensity_km_per_mol": 1989, "highest_polar_longitudinal_frequency_cm-1": 441, "lines": [{"frequency_cm-1": 67, "symmetry": "B (⊥ b)", "relative_intensity": 0, "raman_active": true, "kinetic_energy": "Cu 66%, Se 18%"}, {"frequency_cm-1": 79, "symmetry": "B (⊥ b)", "relative_intensity": 0, "raman_active": true, "kinetic_energy": "Cu 70%"}, {"frequency_cm-1": 92, "symmetry": "A (∥ b)", "relative_intensity": 0, "raman_active": true, "kinetic_energy": "Cu 50%, Ga 27%, Se 18%"}, {"frequency_cm-1": 102, "symmetry": "A (∥ b)", "relative_intensity": 0, "raman_active": true, "kinetic_energy": "Cu 68%, Se 18%"}, {"frequency_cm-1": 110, "symmetry": "B (⊥ b)", "relative_intensity": 0, "raman_active": true, "kinetic_energy": "Se 38%, Cu 31%, Ga 22%"}, {"frequency_cm-1": 125, "symmetry": "B (⊥ b)", "relative_intensity": 0, "raman_active": true, "kinetic_energy": "Cu 45%, Ga 29%, S 15%"}, {"frequency_cm-1": 155, "symmetry": "B (⊥ b)", "relative_intensity": 5, "raman_active": true, "kinetic_energy": "Cu 45%, Se 28%, Ga 19%"}, {"frequency_cm-1": 182, "symmetry": "A (∥ b)", "relative_intensity": 8, "raman_active": true, "kinetic_energy": "Se 63%, Cu 26%"}, {"frequency_cm-1": 182, "symmetry": "B (⊥ b)", "relative_intensity": 7, "raman_active": true, "kinetic_energy": "Se 51%, Cu 38%"}, {"frequency_cm-1": 190, "symmetry": "A (∥ b)", "relative_intensity": 4, "raman_active": true, "kinetic_energy": "Se 78%, Cu 19%"}, {"frequency_cm-1": 194, "symmetry": "B (⊥ b)", "relative_intensity": 2, "raman_active": true, "kinetic_energy": "Cu 30%, S 27%, Al 19%"}, {"frequency_cm-1": 229, "symmetry": "A (∥ b)", "relative_intensity": 21, "raman_active": true, "kinetic_energy": "Se 55%, Ga 33%"}, {"frequency_cm-1": 254, "symmetry": "B (⊥ b)", "relative_intensity": 36, "raman_active": true, "kinetic_energy": "Ga 52%, Se 45%"}, {"frequency_cm-1": 269, "symmetry": "B (⊥ b)", "relative_intensity": 12, "raman_active": true, "kinetic_energy": "S 80%, Cu 17%", "motion": "stretches Cu–S"}, {"frequency_cm-1": 277, "symmetry": "A (∥ b)", "relative_intensity": 2, "raman_active": true, "kinetic_energy": "S 69%, Se 21%", "motion": "stretches Cu–S"}, {"frequency_cm-1": 280, "symmetry": "A (∥ b)", "relative_intensity": 16, "raman_active": true, "kinetic_energy": "S 72%, Al 18%", "motion": "stretches Cu–S"}, {"frequency_cm-1": 322, "symmetry": "B (⊥ b)", "relative_intensity": 44, "raman_active": true, "kinetic_energy": "S 74%, Ga 22%"}, {"frequency_cm-1": 328, "symmetry": "A (∥ b)", "relative_intensity": 19, "raman_active": true, "kinetic_energy": "S 81%"}, {"frequency_cm-1": 361, "symmetry": "B (⊥ b)", "relative_intensity": 81, "raman_active": true, "kinetic_energy": "Al 81%, Se 17%"}, {"frequency_cm-1": 400, "symmetry": "A (∥ b)", "relative_intensity": 97, "raman_active": true, "kinetic_energy": "Al 54%, S 42%", "motion": "stretches Al–S"}, {"frequency_cm-1": 417, "symmetry": "B (⊥ b)", "relative_intensity": 100, "raman_active": true, "kinetic_energy": "Al 57%, S 43%", "motion": "stretches Al–S"}]}, "ground_state": {"method": "r²SCAN", "program": "dft", "energy_above_hull_meV_per_atom": 30, "magnetic_order": "none"}, "notes_on_the_results": {"notes": ["The second strongest line, at 400 cm⁻¹, is 97% as strong as the strongest, so a small error could make them change places.", "The Born charges, as means over directions and each element's atoms, are 0.74 for Cu, 2.71 for Ga, 2.61 for Al, −1.60 for Se and −1.80 for S. A line's dipole needn't follow from the mean Born charges, since their principal values run from −2.32 to −1.07 for Se and from −2.67 to −1.15 for S."]}, "run_times": {"this_property": ["r²SCAN DFPT Γ-point phonons, permittivity and Born charges with their ground state (8 atoms, 128 k-points, further k-points of its own for the field's response): 93 s on 16 vCPUs (AMD EPYC)."]}}